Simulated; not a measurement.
{"formula": "CaPt5", "space_group": "P6/mmm", "property": "surface energy and work function", "of": {"face": "(1 0 -1 1)", "terminations": ["Pt, with Pt at 0.53 Å and CaPt2 at 1.59 Å beneath it as cut", "Pt, with CaPt2 at 1.06 Å beneath it as cut"]}, "method": {"name": "r²SCAN on a slab", "program": "dft", "known_error": "In our r²SCAN tests, work functions were 0.2 eV too low on average and up to 0.7 (37 faces of 16 crystals), and five elements' mean surface energies within 21% of measurement; compounds' are untested."}, "notes": ["The surface stress is rough: in our test on one face of a metal, it went from 0.8 to 1.9 N/m with the mesh and the thickness.", "The cut breaks 29.3 Pt–Pt (2.68 to 3.09 Å) and 23.4 Ca–Pt (3.09 to 3.46 Å) bonds per nm², for the two new faces together.", "The slab's two sides differ, so its energy and stress are their means, and any pair of numbers is in the order of the terminations.", "The slab is bare and stoichiometric. A learned potential (PET-OMat) chose its cut and starting positions, from which r²SCAN relaxed it, with its middle held. A reconstruction may have been missed, and no other thickness was tried.", "The values leave out spin–orbit coupling."], "values": {"mean_surface_energy_J_per_m2": 1.8, "work_function_eV": [4.86, 4.66], "mean_tensile_surface_stress_averaged_over_directions_N_per_m": 1.7, "outer_atoms_move_out_from_slab_middle_A": [{"Pt": -0.09}, {"Pt": -0.2}]}, "structure": {"cell": {"a": 5.352, "c": 4.385}, "sites": [["Ca", "1a", 0, 0, 0], ["Pt", "2c", "1/3", "2/3", 0], ["Pt", "3g", 0.5, 0, 0.5]], "relaxed_in": "r²SCAN", "starting_structure": "a calculated one from the Materials Project", "slab": {"atoms": 30, "thickness_A": 15.9, "surface_cell": {"a": 5.35, "b": 6.92, "gamma": 67.2}}}, "ground_state": {"method": "r²SCAN", "program": "dft", "energy_above_hull_meV_per_atom": 0, "magnetic_order": "none"}, "notes_on_the_results": {"notes": ["Another cut of this face gives 1.79 J/m², as the mean of its two sides.", "Another cut of this face gives 1.8 J/m²."]}, "run_times": {"this_property": ["The learned potential PET-OMat, first guess at the structure, which DFT may not use (6 atoms): 13 s on 4 vCPUs (AMD EPYC).", "The learned potential PET-OMat, screening and relaxations of candidate slabs, 3 runs (at most 112 atoms): from 51 s (1 face) to 3.8 min (12 faces) on 16 vCPUs, summing to 5.8 min.", "r²SCAN relaxation in a fixed cell, 5 runs (cell with vacuum): from 17 s (24 atoms, 49 k-points, 4 steps) to 4.5 min (60 atoms, 24 k-points, 5 steps) on 16 vCPUs (AMD EPYC), summing to 11 min.", "r²SCAN single point, 6 runs: from 22 s (24 atoms, 121 k-points, cell with vacuum) to 5.0 min (60 atoms, 48 k-points, cell with vacuum) on 16 vCPUs (AMD EPYC), summing to 11 min.", "r²SCAN single point, 3 runs (6 atoms): from 12 s (1,815 k-points) to 50 s (2,541 k-points) on 4 vCPUs (AMD EPYC), summing to 1.8 min.", "Together these used 7.6 vCPU-hours.", "These runs were for 5 cuts of its faces together."]}}